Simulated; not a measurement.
{"conductor": "NiAl (CsCl type)", "space_group": "Pm-3m (221)", "shape": "a free-standing (110) film", "atoms_in_the_bare_cut's_repeat": "Al15Ni15", "cover_on_the_upper_face": "F", "nominal_thickness_nm_at_r²SCAN's_lattice": 3.04, "series": ["The (110) films of NiAl (CsCl type), with F on the upper face", "Covers on the 3.04 nm (110) film of NiAl (CsCl type)"], "about": "The ballistic conductance counts the channels that are open along the current, with the atoms at rest. It's the most that this perfect periodic structure could pass, with ideal contacts, and isn't a resistivity: a real line conducts far less once it's longer than a mean free path, and roughness can scatter its surface's states most.", "method": "Plane-wave PAW DFT in VASP, in r²SCAN, PBEsol and RPBE, at 450 eV, with the datasets F, Al and Ni, about 13 Å of vacuum and no dipole correction. The structure is r²SCAN's, and in PBEsol and RPBE it's scaled evenly to that method's own bulk volume, without being relaxed again. The self-consistent run, which gives the work function, has a Gaussian smearing of 0.06 eV, and k-points that span 60 Å or more. In its fixed potential we took the bands and their slopes at 192 k-points in r²SCAN. Our own script then continued each level linearly across its cell of that mesh, found the chemical potential at 300 K, and averaged the number of open channels over the electrons' energies. The bulk's values are calculated likewise, along the same direction. The nominal thickness is that of a layer that holds the conductor's atoms at the bulk's mean volume for an atom. The adsorption energy is over the bare film and half of a molecule of F2, at 0 K and with no zero-point energy, so a negative one binds. 1 fΩ m² is 10⁻¹⁵ Ω m², and one quantum is 77.5 µS.", "structure_found_by": "It's a flat cut through the crystal. It keeps r²SCAN's bulk lattice along its plane, in the shortest repeat. PBEsol relaxed all its atoms, both as cut and from a shaken start with no symmetry. The shaken one ended no lower, to within 9 meV, so r²SCAN then relaxed the other. Longer repeats and other packings weren't searched, so it needn't be the lowest form, and a real film might reconstruct or break up. One F atom in each repeat was then set on the upper face at 6 places in turn, and the whole film was shaken and relaxed in PBEsol. Those ended up to 0.00 eV apart, and r²SCAN relaxed the lowest, in any symmetry that it nearly had and that cost it no energy. Other coverages, other orders and starts beneath the face weren't tried. The cover has one atom in each repeat of the bare film, or 8.6 per nm². It's perfectly ordered, so it changes the bands but scatters nothing. Its atoms lie 2.9 Å apart, in rows that are 4.0 Å apart and run at 0° to [001] and 90° to [1-10]. r²SCAN's relaxation has 0.1 eV of smearing, and k-points that span 40 Å or more. With those it also tried a start with parallel moments and one with mixed signs. No moment of 0.1 μB stayed that lowers the cell by 3 meV, so the final runs start with no spin.", "tests": "Our sums gave free electrons' exact conductance within 1% in one, two and three dimensions, but they can miscount at a node or a small gap, usually upwards, unless the mesh there is very fine. Several metals' bulk conductances are within about 1% of those that a second code, our DFT code, gave by another method, and CoSi's and CuAl2's within 3%. A finer mesh moved most tested bulks' by at most about 1%. In seven films, of Cu, Ru, Mo, NiAl, MoP, CoSi and NbAs, a cutoff of 600 eV, 5 Å more vacuum, denser k-points or a finer mesh for the bands moved r²SCAN's conductance by at most 1.1%, its excess energy by 0.4% and its work function by 0.03 eV (0.7%). ", "lab_check": "The conductance hasn't been checked against measurements. The work functions missed our check, on 24 clean faces of ten elements, in films of 1.5 nm or more, against Derry, Kern and Worth's recommended values (as arXiv:1902.07811 quotes them). On average r²SCAN's were 0.28 eV (5.9%) off, PBEsol's 0.20 eV (4.2%) and RPBE's 0.41 eV (8.7%), mostly too low, where our mark was 5%. Their changes between faces were 38 to 43% off, against a mark of 35%, though about 89% had the right sign.", "results": {"r²SCAN": {"ballistic_conductance_along": {"[001]": {"in_quanta_of_2e2_over_h_per_nm_of_width": 33.2, "per_area_of_the_cross_section_per_fOhm_m2": 0.848, "the_bulk's_per_fOhm_m2": 0.988, "over_the_bulk's": 0.859, "over_the_bare_film's": 0.9, "quanta_with_the_chemical_potential_shifted_by_eV": {"-0.2": 32.3, "-0.1": 33.5, "+0.1": 33.7, "+0.2": 33.1}, "conductivity_over_the_bulk's_if_all_states_had_one_lifetime": 0.694}, "[1-10]": {"in_quanta_of_2e2_over_h_per_nm_of_width": 32.8, "per_area_of_the_cross_section_per_fOhm_m2": 0.836, "the_bulk's_per_fOhm_m2": 1.03, "over_the_bulk's": 0.814, "over_the_bare_film's": 0.935, "quanta_with_the_chemical_potential_shifted_by_eV": {"-0.2": 33.2, "-0.1": 33.2, "+0.1": 31.8, "+0.2": 31.9}, "conductivity_over_the_bulk's_if_all_states_had_one_lifetime": 0.676}}, "density_of_states_at_the_chemical_potential_per_eV_and_atom_of_the_conductor": 0.409, "the_bulk's_density_of_states": 0.391, "mean_of_the_two_faces'_work_functions_eV": 4.97, "adsorption_energy_eV_per_atom": -3.86}, "PBEsol": {"lengths_scaled_by": 1.0003, "ballistic_conductance_along": {"[001]": {"in_quanta_of_2e2_over_h_per_nm_of_width": 33.6, "per_area_of_the_cross_section_per_fOhm_m2": 0.857, "the_bulk's_per_fOhm_m2": 0.995, "over_the_bulk's": 0.862, "over_the_bare_film's": 0.896, "quanta_with_the_chemical_potential_shifted_by_eV": {"-0.2": 32.4, "-0.1": 33.8, "+0.1": 33.8, "+0.2": 33.4}, "conductivity_over_the_bulk's_if_all_states_had_one_lifetime": 0.697}, "[1-10]": {"in_quanta_of_2e2_over_h_per_nm_of_width": 33.1, "per_area_of_the_cross_section_per_fOhm_m2": 0.845, "the_bulk's_per_fOhm_m2": 1.03, "over_the_bulk's": 0.82, "over_the_bare_film's": 0.931, "quanta_with_the_chemical_potential_shifted_by_eV": {"-0.2": 34.1, "-0.1": 33.6, "+0.1": 32.0, "+0.2": 32.5}, "conductivity_over_the_bulk's_if_all_states_had_one_lifetime": 0.686}}, "density_of_states_at_the_chemical_potential_per_eV_and_atom_of_the_conductor": 0.422, "the_bulk's_density_of_states": 0.401, "mean_of_the_two_faces'_work_functions_eV": 5.02, "adsorption_energy_eV_per_atom": -3.7}, "RPBE": {"lengths_scaled_by": 1.0186, "ballistic_conductance_along": {"[001]": {"in_quanta_of_2e2_over_h_per_nm_of_width": 32.6, "per_area_of_the_cross_section_per_fOhm_m2": 0.817, "the_bulk's_per_fOhm_m2": 0.966, "over_the_bulk's": 0.846, "over_the_bare_film's": 0.882, "quanta_with_the_chemical_potential_shifted_by_eV": {"-0.2": 31.8, "-0.1": 33.1, "+0.1": 32.6, "+0.2": 32.6}, "conductivity_over_the_bulk's_if_all_states_had_one_lifetime": 0.678}, "[1-10]": {"in_quanta_of_2e2_over_h_per_nm_of_width": 33.0, "per_area_of_the_cross_section_per_fOhm_m2": 0.827, "the_bulk's_per_fOhm_m2": 0.997, "over_the_bulk's": 0.83, "over_the_bare_film's": 0.935, "quanta_with_the_chemical_potential_shifted_by_eV": {"-0.2": 33.5, "-0.1": 33.5, "+0.1": 32.5, "+0.2": 33.2}, "conductivity_over_the_bulk's_if_all_states_had_one_lifetime": 0.703}}, "density_of_states_at_the_chemical_potential_per_eV_and_atom_of_the_conductor": 0.448, "the_bulk's_density_of_states": 0.425, "mean_of_the_two_faces'_work_functions_eV": 4.88, "adsorption_energy_eV_per_atom": -3.45}}, "agreement_on_the_conductance_per_area": {"[001]": {"range_across_methods_as_percent_of_their_mean": 5, "it_is": "below the bulk's in every method"}, "[1-10]": {"range_across_methods_as_percent_of_their_mean": 2, "it_is": "below the bulk's in every method"}}, "inside_the_film": {"about": "In r²SCAN. The shares of the conductance along [001] weigh each state by its projections on the atoms' spheres, which favour d orbitals.", "layers": 15, "spacings_of_the_top_layers_in_the_bulk_and_here_A": [[2.023, 2.057], [2.023, 2.023], [2.023, 2.028]], "the_cover": {"atoms_per_nm2": 8.6, "height_over_the_conductor's_highest_atom_A": 1.25, "bonds_within_1.25_times_its_shortest_A": {"Al": [1.9, 1.9]}, "percent_of_the_conductance": 0.6}, "percent_of_the_conductance_by_layer_from_the_top": [["AlNi", 6.9], ["AlNi", 6.5], ["AlNi", 5.7], ["AlNi", 6.1], ["AlNi", 6.3], ["AlNi", 6.5], ["AlNi", 6.6], ["AlNi", 6.4], ["AlNi", 6.6], ["AlNi", 6.6], ["AlNi", 6.4], ["AlNi", 6.5], ["AlNi", 7.1], ["AlNi", 7.1], ["AlNi", 8.1]], "surface_states": {"about": "States with over three quarters of their weight within 5 Å of the outermost atoms. We haven't tested which of them are topological.", "percent_of_the_conductance": 6, "percent_of_the_atoms_that_lie_there": 35}}, "structure_in_r²SCAN": {"repeat_A": [[2.8616, 0.0, 0.0], [0.0, 4.0469, 0.0]], "currents'_directions": {"[001]": [1.0, 0.0, 0.0], "[1-10]": [0.0, 1.0, 0.0]}, "atoms_A": [["Al", 1.435, 2.03, 7.4], ["Ni", 0.004, 0.006, 7.569], ["Al", 1.435, 0.006, 9.485], ["Ni", 0.004, 2.03, 9.517], ["Al", 1.435, 2.03, 11.523], ["Ni", 0.004, 0.006, 11.504], ["Al", 1.435, 0.006, 13.542], ["Ni", 0.004, 2.03, 13.543], ["Al", 1.435, 2.03, 15.565], ["Ni", 0.004, 0.006, 15.572], ["Al", 1.435, 0.006, 17.592], ["Ni", 0.004, 2.03, 17.588], ["Al", 1.435, 2.03, 19.614], ["Ni", 0.004, 0.006, 19.614], ["Al", 1.435, 0.006, 21.637], ["Ni", 0.004, 2.03, 21.638], ["Al", 1.435, 2.03, 23.661], ["Ni", 0.004, 0.006, 23.659], ["Al", 1.435, 0.006, 25.68], ["Ni", 0.004, 2.03, 25.687], ["Al", 1.435, 2.03, 27.712], ["Ni", 0.004, 0.006, 27.697], ["Al", 1.435, 0.006, 29.72], ["Ni", 0.004, 2.03, 29.74], ["Al", 1.435, 2.03, 31.773], ["Ni", 0.004, 0.006, 31.742], ["Al", 1.435, 0.006, 33.708], ["Ni", 0.004, 2.03, 33.854], ["Al", 1.435, 2.03, 36.131], ["Ni", 0.004, 0.006, 35.544], ["F", 0.004, 2.03, 37.384]]}, "run_times": ["r²SCAN relaxation of a bulk crystal, in VASP, 2 runs (2 atoms): 11 to 27 s each on 16 vCPUs (AMD EPYC).", "r²SCAN bands of a bulk crystal, in VASP (2 atoms): 209 s on 16 vCPUs (AMD EPYC).", "PBEsol relaxation of a bulk crystal, in VASP, 2 runs (2 atoms): 7 to 8 s each on 16 vCPUs (AMD EPYC).", "PBEsol bands of a bulk crystal, in VASP (2 atoms): 84 s on 16 vCPUs (AMD EPYC).", "RPBE relaxation of a bulk crystal, in VASP, 2 runs (2 atoms): 8 to 10 s each on 16 vCPUs (AMD EPYC).", "RPBE bands of a bulk crystal, in VASP (2 atoms): 85 s on 16 vCPUs (AMD EPYC).", "PBEsol relaxation of a film, in VASP, 9 runs (30 to 31 atoms): 330 to 5,778 s each on 32 vCPUs (AMD EPYC, Intel Xeon).", "r²SCAN relaxation of a film, in VASP, 2 runs (30 to 31 atoms): 1,059 to 1,757 s each on 32 vCPUs (Intel Xeon).", "r²SCAN single point of a film, in VASP, 5 runs (30 to 31 atoms): 1,281 to 2,668 s each on 32 vCPUs (AMD EPYC, Intel Xeon).", "r²SCAN bands of a film, in VASP, 2 runs (30 to 31 atoms): 2,099 to 3,752 s each on 32 vCPUs (AMD EPYC).", "r²SCAN single point of a bulk crystal, in VASP (2 atoms): 75 s on 16 vCPUs (AMD EPYC).", "PBEsol bands of a film, in VASP, 2 runs (30 to 31 atoms): 1,782 to 2,040 s each on 32 vCPUs (AMD EPYC).", "PBEsol single point of a bulk crystal, in VASP (2 atoms): 38 s on 16 vCPUs (AMD EPYC).", "RPBE bands of a film, in VASP, 2 runs (30 to 31 atoms): 1,051 to 2,454 s each on 32 vCPUs (AMD EPYC).", "RPBE single point of a bulk crystal, in VASP (2 atoms): 42 s on 16 vCPUs (AMD EPYC).", "PBEsol relaxation of a film, in VASP, which ended unfinished, 4 runs (31 atoms): 3,450 to 3,779 s each on 32 vCPUs (AMD EPYC, Intel Xeon).", "r²SCAN relaxation of a molecule, in VASP, 2 runs (2 atoms): 22 to 31 s each on 16 vCPUs (AMD EPYC).", "r²SCAN single point of a molecule, in VASP (2 atoms): 42 s on 16 vCPUs (AMD EPYC).", "PBEsol single point of a film, in VASP (30 atoms): 579 s on 32 vCPUs (Intel Xeon).", "PBEsol relaxation of a molecule, in VASP, 2 runs (2 atoms): 6 to 47 s each on 16 vCPUs (AMD EPYC).", "PBEsol single point of a molecule, in VASP (2 atoms): 12 s on 16 vCPUs (AMD EPYC).", "RPBE single point of a film, in VASP (30 atoms): 451 s on 32 vCPUs (Intel Xeon).", "RPBE relaxation of a molecule, in VASP, 2 runs (2 atoms): 8 to 17 s each on 16 vCPUs (AMD EPYC).", "RPBE single point of a molecule, in VASP (2 atoms): 12 s on 16 vCPUs (AMD EPYC)."]}